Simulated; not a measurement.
{"formula": "TlAcGeS4", "space_group": "P2_1/m", "property": "electric field gradients and quadrupole couplings", "method": {"name": "r²SCAN+rVV10", "program": "dft", "known_error": "In our tests on 74 crystals, 83 quadrupole couplings of various elements lay typically 10% from the measured ones, and within 25% four times in five, though small ones can be far off."}, "notes": ["The gradients are for atoms at rest. Vzz is the tensor's principal value of largest size. A coupling is the size of eQVzz/h, for the isotope's tabulated quadrupole moment Q (Stone, IAEA, INDC(NDS)-0833, 2021). A site's number counts its element's sites in the structure's order.", "Spin–orbit coupling is left out, which can move the gradients at and beside Tl. In our tests it moved some heavy elements' by next to nothing, and Bi's in Bi₂Se₃ by over half.", "We haven't compared a gradient at Tl and Ac with measurement, so the known error doesn't cover it.", "The remaining notes are on the crystal's structure and ground state.", "The gap in r²SCAN+rVV10 is typically 20 to 30% too narrow, by our tests."], "caution": "Some of these results are doubtful; see the notes after them.", "values": {"sites": {"Tl": {"Vzz_1e21_V_per_m2": 5.26, "asymmetry": 0.38}, "Ac": {"Vzz_1e21_V_per_m2": -16.1, "asymmetry": 0.95}, "Ge": {"Vzz_1e21_V_per_m2": -3.36, "asymmetry": 0.81, "isotope": "73Ge", "quadrupole_coupling_size_MHz": 15.9, "highest_NQR_line_MHz": 2.51}, "S1": {"Vzz_1e21_V_per_m2": 12.6, "asymmetry": 0.15, "Vzz_axis": "towards a neighbouring Ge", "isotope": "33S", "quadrupole_coupling_size_MHz": 21.1, "highest_NQR_line_MHz": 10.6}, "S2": {"Vzz_1e21_V_per_m2": 15.3, "asymmetry": 0.09, "Vzz_axis": "towards a neighbouring Ge", "isotope": "33S", "quadrupole_coupling_size_MHz": 25.7, "highest_NQR_line_MHz": 12.9}, "S3": {"Vzz_1e21_V_per_m2": 11.8, "asymmetry": 0.04, "Vzz_axis": "towards a neighbouring Ge", "isotope": "33S", "quadrupole_coupling_size_MHz": 19.9, "highest_NQR_line_MHz": 9.94}}}, "structure": {"cell": {"a": 6.828, "b": 6.67, "c": 8.609, "beta": 107.24}, "sites": [["Tl", "2e", 0.2291, 0.25, 0.4321], ["Ac", "2e", 0.2598, 0.25, 0.942], ["Ge", "2e", 0.7079, 0.25, 0.8], ["S", "2e", 0.8868, 0.25, 0.0649], ["S", "2e", 0.9036, 0.25, 0.6403], ["S", "4f", 0.5032, 0.0083, 0.2383]], "relaxed_in": "r²SCAN+rVV10", "starting_structure": "a calculated one from the Alexandria database"}, "ground_state": {"method": "r²SCAN+rVV10", "program": "dft", "energy_above_hull_meV_per_atom": 0, "magnetic_order": "none"}, "notes_on_the_results": {"notes": ["By Löwdin's projections, S1's p orbital along the axis of Vzz holds 1.32 electrons, and the two across it 1.65 each on average; S2's p orbital along the axis of Vzz holds 1.27 electrons, and the two across it 1.67 each on average; S3's p orbital along the axis of Vzz holds 1.31 electrons, and the two across it 1.62 each on average. These counts move charge from anions to cations, so they compare only between sites with like neighbours, and to about 0.03 electron. In our tests such counts followed large changes of a gradient, but not always those of about 10%.", "Where the asymmetry is near 1, Vzz's sign and axis say little."]}, "run_times": {"this_property": ["r²SCAN+rVV10 single point with electric field gradients (14 atoms, 96 k-points): 12 s on 16 vCPUs (Intel Xeon).", "r²SCAN+rVV10 single point (14 atoms, 96 k-points): 13 s on 16 vCPUs (AMD EPYC).", "Together these used 6.7 vCPU-minutes."]}}